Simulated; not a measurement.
{"formula": "NpO2Br2", "space_group": "I4/mmm", "property": "altermagnetism and spin splitting", "method": {"name": "r²SCAN+rVV10", "program": "dft", "known_error": "Its classing of a given order agreed with a second analysis for all 137 antiferromagnets in our tests, so it is as sure as the calculated order and structure."}, "notes": ["In the calculated order, spins are opposed in all of the Np–Np pairs at 4.07 Å and in none at 5.75 Å. The real crystal's pattern can be another.", "The values leave out spin–orbit coupling.", "The remaining notes are on the crystal's structure and ground state.", "A partly filled 5f shell has several states in r²SCAN, and a calculation can end in one that is up to 0.1 eV per atom above the lowest, with another gap and another ranking of the magnetic orders.", "The moments on neptunium are the spins alone, without the orbital moment, which opposes the spin and is usually as large or larger. The real moments on neptunium, and their order, may be quite different, or they may vanish.", "r²SCAN puts the filled 5f levels of neptunium too high and the empty ones too low, so the real gap may be much wider than r²SCAN's, as it was by 1.5 to 2 eV in our tests of three dioxides.", "With spin–orbit coupling a gap in r²SCAN+rVV10 is usually too narrow, so it needn't be nearer the real one than the gap without.", "r²SCAN+rVV10 can choose the wrong magnetic order, or give one to a crystal that really has none."], "values": {"is_altermagnet": false, "largest_spin_moment_within_a_sphere_μB": 1.14}, "structure": {"cell": {"a": 4.066, "c": 15.565}, "sites": [["Np", "2a", 0, 0, 0], ["O", "4c", 0, 0.5, 0], ["Br", "4e", 0, 0, 0.1691]], "relaxed_in": "r²SCAN+rVV10", "starting_structure": "a guess, made by putting other elements into another crystal's structure, and relaxing or resizing it with learned potentials"}, "ground_state": {"method": "r²SCAN+rVV10", "program": "dft", "energy_above_hull_meV_per_atom": 126, "magnetic_order": "antiferromagnetic"}, "notes_on_the_results": {"notes": ["It isn't an altermagnet, since a translation takes one spin's atoms to the other's, which makes the two spins' bands the same at every k-point. None of the orders that were searched is one."]}}